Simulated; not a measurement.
{"formula": "C17H19NO2S", "space_group": "Cc", "property": "spin–orbit splittings at the band edges", "method": {"name": "r²SCAN with spin–orbit coupling", "program": "dft", "known_error": "In our tests on 11 semiconductors with no atom heavier than tellurium, r²SCAN's split-off energies were typically 5% under the measured ones (in Carrier and Wei, arXiv:cond-mat/0403409), while its gaps are usually too narrow, and its spin splittings have had only one test against measurement (Sakano et al., arXiv:1205.3005)."}, "notes": ["The bands, and so the gap, were made self-consistent with spin–orbit coupling, with no atom moved.", "Coordinates of k are in the reciprocal axes of the conventional cell.", "The remaining notes are on the crystal's structure and ground state.", "In a crystal of molecules, the gap in r²SCAN+rVV10 was typically 35 to 45% narrower than by G₀W₀ in our tests."], "values": {"r²SCAN_gap_without_the_coupling_eV": 3.15, "r²SCAN_gap_with_the_coupling_eV": 3.15, "valence_top_at": "near k = (0, 0.33, 0)", "conduction_bottom_at": "Γ", "valence_spin_splitting_meV": 0, "conduction_spin_splitting_meV": 0, "conduction_spin_splitting_coefficient_α_eV_Å": "under 0.05"}, "structure": {"cell": {"a": 13.004, "b": 13.963, "c": 8.969, "beta": 115.54}, "sites": [["C", "4a", 0, 0.0485, 0], ["C", "4a", 0.0026, 0.1366, 0.7695], ["C", "4a", 0.0228, 0.2908, 0.2399], ["C", "4a", 0.1073, 0.1772, 0.8687], ["C", "4a", 0.106, 0.0883, 0.1043], ["C", "4a", 0.1516, 0.4208, 0.7222], ["C", "4a", 0.1581, 0.1528, 0.0357], ["C", "4a", 0.1713, 0.0769, 0.2782], ["C", "4a", 0.2135, 0.4243, 0.9094], ["C", "4a", 0.2685, 0.1312, 0.3415], ["C", "4a", 0.3313, 0.0793, 0.6377], ["C", "4a", 0.3503, 0.1403, 0.5129], ["C", "4a", 0.3914, 0.2077, 0.864], ["C", "4a", 0.4124, 0.1065, 0.8141], ["C", "4a", 0.4398, 0.2003, 0.5621], ["C", "4a", 0.449, 0.4271, 0.3343], ["C", "4a", 0.4762, 0.2743, 0.8348], ["H", "4a", 0.0462, 0.2035, 0.4512], ["H", "4a", 0.0509, 0.441, 0.2611], ["H", "4a", 0.0892, 0.379, 0.448], ["H", "4a", 0.1075, 0.2707, 0.254], ["H", "4a", 0.1464, 0.2277, 0.8169], ["H", "4a", 0.1452, 0.0314, 0.3534], ["H", "4a", 0.1529, 0.4133, 0.9629], ["H", "4a", 0.2503, 0.4954, 0.9494], ["H", "4a", 0.2439, 0.0881, 0.6234], ["H", "4a", 0.2802, 0.3702, 0.957], ["H", "4a", 0.304, 0.2308, 0.7899], ["H", "4a", 0.3409, 0.0033, 0.615], ["H", "4a", 0.3664, 0.4569, 0.2543], ["H", "4a", 0.4077, 0.2077, 0.9939], ["H", "4a", 0.4147, 0.0515, 0.9015], ["H", "4a", 0.4348, 0.338, 0.7639], ["H", "4a", 0.4529, 0.2467, 0.4748], ["H", "4a", 0.4615, 0.3443, 0.1399], ["H", "4a", 0.4583, 0.4999, 0.5507], ["O", "4a", 0.0778, 0.4847, 0.6507], ["O", "4a", 0.1758, 0.355, 0.6466], ["N", "4a", 0.0293, 0.3844, 0.3228], ["S", "4a", 0.2846, 0.1971, 0.1866]], "relaxed_in": "r²SCAN+rVV10", "starting_structure": "a measured one from the Crystallography Open Database"}, "ground_state": {"method": "r²SCAN+rVV10", "program": "dft", "energy_above_hull_meV_per_atom": 142, "magnetic_order": "none"}, "notes_on_the_results": {"notes": ["Without the coupling, neither edge is a threefold level that lies clear of the other bands, so no split-off energy is given.", "Spins at the valence edge: the band's two branches lie within 1 meV of each other. The edge lies 0.150 Å⁻¹ from Γ, where time reversal makes them meet, and 8.3 meV higher than the band there. That is more than the splitting, so the edge has been moved by something else, and no linear coefficient describes it.", "Spins at the conduction edge: the band's two branches lie within 1 meV of each other. Near Γ they have no splitting that is linear in k, or one with a coefficient under 0.05 eV Å."]}, "run_times": {"this_property": ["r²SCAN single point, 2 runs (80 atoms): 11 s (12 k-points) and 54 s (60 k-points) on 16 vCPUs (Intel Xeon).", "r²SCAN single point with band energies, 2 runs (80 atoms, 12 k-points): 25 s (bands at 14 k-points) and 51 s (bands at 45 k-points) on 16 vCPUs (Intel Xeon).", "r²SCAN+SOC single point with band energies (80 atoms, 12 k-points, with a search for the band edges over many further k-points): 92 s on 16 vCPUs (AMD EPYC).", "Together these used 62 vCPU-minutes."]}}